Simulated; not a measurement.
{"material": "amorphous SiO₂/largely crystalline HfO₂ with an oxide layer of 75% Te and 25% Ga", "family": "dipole layers between amorphous silica and largely crystalline hafnia", "design": {"dopant": "Ga", "codopant": "Te", "share": 75}, "added_cations_1e14_per_cm2": {"Ga": 1.81, "Te": 5.44}, "method": "Learned potentials made this structure. NEP89 quenched the two films, and PET-MAD relaxed them, and then, with every mass set to 25 u, melted the middle of the stack at 5000 K, held it at 3200 K for 4.5 ps, cooled it to 1400 K in 9 ps and then to 100 K, and relaxed it. r²SCAN at 500 eV (PAW, Γ point, dipole correction) then relaxed it for up to 12 steps, towards 0.12 eV/Å. Atoms tagged 0 stayed where the potentials put them, and those tagged 2 moved as one body. The undoped stacks' and crystalline oxides' values were calculated beforehand in the DFT code, with the same PAW files. A threshold shift is the vacuum step of a blank, which is the same stack with a layer of HfO₂, less this stack's.", "check_against_measurements": "This method missed its check: for six elements, differences between mean shifts were 0.32 V off, where 0.25 was allowed and predicting no change gives 0.44. That supports a large change's direction, and not its size. The other quantities are unchecked. No measured shift was compared for Ga. No measured shift was compared for Te.", "limits": "There is no silicon channel, gate metal or fixed charge, and the layer was put at the interface by hand. The potentials have no explicit long-range electrostatics. PET-MAD's energies favour large dipoles more than r²SCAN's do, so it probably exaggerates differences between layers. The slab's free faces can set its gap. The melt's height is fixed by an assumed volume for each oxide, which the added thickness mostly repeats.", "note": "This is one small glass. Its step scatters from glass to glass by 0.6 to 1.2 V, depending on the layer, so only the mean of many is a prediction. A state's shares are as the DFT code divides it among the atoms, and another division would give other shares.", "zero_of_the_shifts": "The blank only adds HfO₂ to HfO₂, which should shift nothing, yet its vacuum step lies 0.26 ± 0.05 V from that of the stack with no layer, for an unknown cause. So the zero of these shifts is unsure by about that much, and those from the blank were mostly more negative than the measured ones.", "threshold_shift_of_all_cells_V": {"mean": -0.64, "standard_error": 0.068, "cells": 127, "mean_from_the_stack_with_no_layer": -0.374}, "r2SCAN": {"vacuum_step_hafnia_less_silica_eV": -1.105, "slab_gap_eV": 2.767, "highest_filled_state_shares": {"O": 0.93, "Si": 0.07, "Hf": 0.0, "Ga": 0.0, "Te": 0.01}, "lowest_empty_state_shares": {"O": 0.51, "Si": 0.03, "Hf": 0.0, "Ga": 0.0, "Te": 0.45}, "threshold_shift_V": -0.171, "largest_force_left_eV_per_angstrom": 0.044, "dopants": {"Ga": {"effective_coordination_number": 5.1, "oxygen_bond_angstrom": 1.926, "share_of_its_oxygens_on_Si": 0.0, "share_of_its_oxygens_on_Hf": 0.91}, "Te": {"effective_coordination_number": 3.23, "oxygen_bond_angstrom": 1.916, "share_of_its_oxygens_on_Si": 0.11, "share_of_its_oxygens_on_Hf": 0.67}}, "Si_O_Si_bridges": 44, "oxygens_on_one_Si": 8, "O_O_bonds": 0}, "structure_from_the_learned_potentials": {"cell_angstrom": [10.5, 10.5, 30.0], "elements": "O O O O O O Si O Si Si Si O O O O O Si Si Si O O O O O O Si Si Si O O O Si O O O O Si O O O O Si O O O O Si Si O O Si Si O O Si O O O O O Si Si Si Si O O O Si O O O Si O O Hf O O Hf Hf Hf O O O Hf O O O O Hf O O O Hf O O Hf O O O O Hf O Hf O O Hf O O O O O O Hf Hf Hf O Hf Hf O O O Hf Hf O Hf O O O Hf O Hf O O O O O O O O Hf Hf O O Hf Ga Te O O Te O O Ga O O Te Te O O Te O O O O O O Te O", "tags": "01000110010010111010110110011101111010000110111101110000110000011010101022221112112112212212212122211122122221112211111112221112121121212122221111111111111111111111111", "positions_angstrom": [[2.609, 7.785, 8.455], [7.852, 3.614, 10.088], [5.663, 5.964, 8.672], [4.306, 8.141, 6.507], [8.296, 1.01, 6.343], [4.284, 4.443, 18.253], [0.926, 2.066, 11.653], [8.242, 5.737, 7.667], [5.286, 4.387, 8.606], [1.237, 4.05, 13.688], [10.488, 8.053, 6.621], [6.395, 3.799, 7.596], [4.546, 1.247, 13.189], [2.153, 3.563, 5.887], [5.218, 4.024, 10.225], [1.068, 9.672, 9.748], [3.006, 1.629, 13.615], [8.825, 5.439, 6.18], [1.257, 8.104, 9.328], [3.838, 4.085, 7.944], [5.156, 1.041, 10.622], [2.721, 3.296, 13.646], [0.274, 1.742, 6.176], [6.312, 2.851, 12.255], [6.988, 0.232, 12.358], [6.728, 1.001, 6.674], [0.624, 3.317, 6.421], [9.435, 1.226, 16.34], [7.823, 6.899, 9.922], [9.14, 9.626, 10.782], [6.477, 1.127, 8.301], [5.785, 0.18, 9.404], [9.464, 6.291, 16.758], [6.791, 9.615, 10.047], [6.875, 5.413, 11.92], [6.797, 8.0, 7.691], [1.129, 4.1, 9.477], [1.538, 8.068, 6.103], [9.853, 0.628, 8.371], [2.889, 5.972, 6.431], [6.051, 10.086, 6.25], [0.266, 6.004, 11.421], [10.288, 1.25, 10.912], [4.785, 4.361, 5.527], [3.575, 1.73, 17.508], [1.642, 2.88, 10.428], [5.764, 1.334, 12.121], [10.181, 0.027, 9.871], [9.567, 6.902, 5.883], [10.468, 4.89, 10.287], [7.629, 9.554, 11.386], [7.835, 6.664, 11.51], [9.976, 4.324, 5.851], [4.895, 9.647, 8.571], [7.15, 6.618, 8.484], [6.222, 2.207, 5.69], [1.25, 5.402, 12.646], [1.018, 7.265, 10.717], [7.487, 4.775, 5.418], [0.604, 3.731, 7.975], [3.409, 4.463, 6.41], [5.507, 8.925, 7.253], [6.265, 3.812, 5.976], [6.788, 3.94, 11.132], [2.418, 5.149, 9.679], [0.049, 7.833, 8.272], [0.29, 3.03, 12.819], [2.859, 7.511, 6.871], [9.353, 6.418, 12.082], [9.984, 9.557, 6.272], [7.45, 8.127, 12.17], [9.77, 0.587, 6.764], [8.925, 3.653, 22.568], [1.932, 8.904, 22.575], [7.176, 10.318, 23.054], [3.676, 1.258, 24.582], [10.452, 2.408, 20.837], [1.995, 9.412, 19.976], [1.925, 3.012, 20.489], [5.427, 2.405, 24.156], [1.579, 4.076, 18.764], [0.456, 1.042, 16.791], [3.681, 8.949, 24.534], [2.289, 10.496, 16.832], [6.001, 9.765, 16.719], [1.929, 6.182, 22.766], [7.178, 6.508, 24.578], [8.924, 6.238, 19.909], [7.177, 5.068, 23.052], [1.928, 3.654, 22.571], [8.223, 2.335, 19.743], [5.43, 3.651, 22.57], [3.677, 10.317, 23.057], [7.156, 8.061, 20.311], [8.927, 8.902, 22.572], [5.137, 4.142, 20.14], [0.179, 6.508, 24.58], [5.426, 0.93, 22.768], [7.178, 1.259, 24.578], [1.195, 9.216, 18.105], [0.287, 4.68, 17.181], [4.122, 6.833, 11.265], [8.926, 2.405, 24.153], [3.679, 3.7, 24.528], [3.779, 10.054, 20.98], [1.93, 7.653, 24.158], [1.928, 0.932, 22.767], [0.177, 1.26, 24.58], [3.679, 6.506, 24.578], [7.11, 4.637, 20.841], [7.096, 4.979, 17.839], [3.307, 4.942, 20.854], [0.178, 10.319, 23.056], [3.678, 5.068, 23.052], [9.235, 8.259, 20.493], [5.377, 6.31, 19.87], [7.53, 2.939, 17.806], [4.311, 0.99, 19.393], [8.26, 10.285, 20.198], [0.357, 8.681, 15.733], [2.042, 1.125, 19.745], [5.428, 7.654, 24.154], [1.928, 2.405, 24.156], [0.177, 8.95, 24.531], [5.09, 8.31, 20.515], [3.407, 9.962, 18.433], [9.406, 3.975, 18.405], [8.927, 0.929, 22.766], [1.854, 6.098, 19.836], [5.426, 8.902, 22.569], [7.323, 9.512, 18.268], [5.746, 9.935, 19.444], [5.428, 6.18, 22.763], [0.45, 4.93, 20.952], [7.175, 8.951, 24.528], [3.189, 7.67, 20.045], [7.178, 3.702, 24.53], [0.146, 10.077, 20.903], [0.175, 3.701, 24.527], [0.177, 5.069, 23.053], [8.928, 7.654, 24.157], [8.928, 6.181, 22.766], [8.956, 2.766, 16.236], [9.095, 4.151, 20.414], [7.151, 6.304, 19.357], [7.478, 6.335, 16.269], [2.674, 0.985, 15.017], [0.678, 7.658, 20.352], [5.119, 8.878, 15.306], [2.032, 1.133, 12.388], [3.907, 2.536, 20.668], [0.063, 7.867, 17.455], [1.18, 6.388, 17.89], [3.34, 8.965, 15.894], [9.715, 0.992, 19.689], [4.187, 3.382, 16.719], [8.259, 0.734, 17.465], [5.525, 7.06, 15.668], [3.558, 5.147, 11.271], [9.143, 0.346, 14.954], [0.848, 4.396, 15.205], [8.077, 8.245, 15.344], [9.219, 8.671, 18.494], [5.976, 2.916, 16.388], [5.834, 2.467, 19.035], [9.529, 9.044, 14.474], [7.09, 7.47, 17.752]]}, "structure_after_r2SCAN": {"cell_angstrom": [10.5, 10.5, 30.0], "elements": "O O O O O O Si O Si Si Si O O O O O Si Si Si O O O O O O Si Si Si O O O Si O O O O Si O O O O Si O O O O Si Si O O Si Si O O Si O O O O O Si Si Si Si O O O Si O O O Si O O Hf O O Hf Hf Hf O O O Hf O O O O Hf O O O Hf O O Hf O O O O Hf O Hf O O Hf O O O O O O Hf Hf Hf O Hf Hf O O O Hf Hf O Hf O O O Hf O Hf O O O O O O O O Hf Hf O O Hf Ga Te O O Te O O Ga O O Te Te O O Te O O O O O O Te O", "tags": "01000110010010111010110110011101111010000110111101110000110000011010101022221112112112212212212122211122122221112211111112221112121121212122221111111111111111111111111", "positions_angstrom": [[2.609, 7.785, 8.455], [7.751, 3.942, 9.916], [5.663, 5.964, 8.672], [4.306, 8.141, 6.507], [8.296, 1.01, 6.343], [4.559, 4.499, 17.904], [1.076, 2.07, 11.549], [8.242, 5.737, 7.667], [5.286, 4.387, 8.606], [1.42, 4.073, 13.521], [10.488, 8.053, 6.621], [6.395, 3.799, 7.596], [4.73, 1.32, 13.144], [2.153, 3.563, 5.887], [5.151, 4.073, 10.241], [1.123, 9.694, 9.706], [3.174, 1.722, 13.422], [8.825, 5.439, 6.18], [1.264, 8.121, 9.312], [3.838, 4.085, 7.944], [5.232, 1.063, 10.604], [2.922, 3.39, 13.346], [0.274, 1.742, 6.176], [6.503, 2.882, 12.144], [7.119, 0.278, 12.294], [6.728, 1.001, 6.674], [0.624, 3.317, 6.421], [9.648, 1.276, 15.971], [7.834, 6.954, 9.904], [9.206, 9.631, 10.747], [6.477, 1.127, 8.301], [5.807, 0.166, 9.396], [9.709, 6.368, 16.448], [6.842, 9.616, 10.009], [6.801, 5.507, 11.907], [6.797, 8.0, 7.691], [1.178, 4.142, 9.44], [1.538, 8.068, 6.103], [9.853, 0.628, 8.371], [2.889, 5.972, 6.431], [6.051, 10.086, 6.25], [0.254, 6.014, 11.376], [10.388, 1.264, 10.874], [4.785, 4.361, 5.527], [3.876, 1.807, 17.193], [1.745, 2.907, 10.321], [5.919, 1.383, 12.058], [10.236, 0.038, 9.848], [9.567, 6.902, 5.883], [10.494, 4.883, 10.258], [7.695, 9.572, 11.339], [7.831, 6.698, 11.486], [9.976, 4.324, 5.851], [4.895, 9.647, 8.571], [7.15, 6.618, 8.484], [6.222, 2.207, 5.69], [1.298, 5.454, 12.553], [0.994, 7.295, 10.698], [7.487, 4.775, 5.418], [0.604, 3.731, 7.975], [3.409, 4.463, 6.41], [5.507, 8.925, 7.253], [6.265, 3.812, 5.976], [6.752, 4.064, 11.064], [2.424, 5.241, 9.624], [0.049, 7.833, 8.272], [0.456, 3.021, 12.728], [2.859, 7.511, 6.871], [9.339, 6.387, 12.055], [9.984, 9.557, 6.272], [7.499, 8.167, 12.151], [9.77, 0.587, 6.764], [9.225, 3.745, 22.224], [2.232, 8.996, 22.23], [7.475, 10.41, 22.709], [3.975, 1.35, 24.238], [10.732, 2.466, 20.484], [2.276, 9.497, 19.682], [2.205, 3.087, 20.16], [5.727, 2.497, 23.812], [1.87, 4.174, 18.45], [0.642, 1.077, 16.483], [3.981, 9.041, 24.189], [2.524, 10.592, 16.578], [6.218, 9.854, 16.389], [2.228, 6.274, 22.421], [7.478, 6.6, 24.233], [9.235, 6.289, 19.538], [7.477, 5.159, 22.707], [2.228, 3.746, 22.226], [8.502, 2.394, 19.416], [5.73, 3.743, 22.225], [3.976, 10.409, 22.712], [7.439, 8.066, 20.089], [9.227, 8.994, 22.227], [5.419, 4.214, 19.785], [0.479, 6.6, 24.235], [5.726, 1.022, 22.423], [7.478, 1.351, 24.233], [1.445, 9.303, 17.824], [0.566, 4.806, 16.947], [4.14, 7.084, 10.942], [9.226, 2.497, 23.808], [3.978, 3.792, 24.183], [4.082, 10.144, 20.646], [2.229, 7.745, 23.813], [2.228, 1.024, 22.422], [0.477, 1.352, 24.236], [3.979, 6.598, 24.234], [7.404, 4.72, 20.485], [7.364, 5.051, 17.503], [3.598, 5.016, 20.523], [0.477, 10.411, 22.711], [3.978, 5.159, 22.707], [9.504, 8.328, 20.173], [5.639, 6.366, 19.527], [7.796, 2.993, 17.445], [4.606, 1.056, 19.058], [8.528, 10.347, 19.876], [0.62, 8.716, 15.413], [2.333, 1.206, 19.385], [5.728, 7.746, 23.809], [2.227, 2.497, 23.811], [0.476, 9.042, 24.186], [5.382, 8.376, 20.188], [3.691, 10.016, 18.125], [9.665, 3.993, 18.047], [9.227, 1.021, 22.421], [2.142, 6.2, 19.553], [5.726, 8.994, 22.224], [7.583, 9.585, 17.888], [6.044, 9.976, 19.103], [5.728, 6.271, 22.418], [0.74, 4.991, 20.618], [7.475, 9.043, 24.183], [3.469, 7.755, 19.746], [7.477, 3.794, 24.185], [0.421, 10.182, 20.572], [0.474, 3.793, 24.182], [0.477, 5.161, 22.708], [9.228, 7.746, 23.812], [9.228, 6.273, 22.421], [9.114, 2.79, 15.825], [9.383, 4.209, 20.073], [7.432, 6.36, 19.076], [7.722, 6.404, 16.003], [2.77, 1.192, 14.836], [0.951, 7.744, 20.07], [5.357, 8.949, 14.989], [2.236, 1.152, 12.204], [4.191, 2.617, 20.311], [0.319, 7.965, 17.147], [1.438, 6.517, 17.629], [3.579, 9.134, 15.544], [9.972, 1.057, 19.352], [4.451, 3.443, 16.383], [8.484, 0.79, 17.107], [5.722, 7.151, 15.408], [3.589, 5.421, 11.175], [9.396, 0.374, 14.594], [1.138, 4.406, 15.047], [8.332, 8.383, 15.196], [9.474, 8.753, 18.172], [6.231, 3.0, 16.045], [6.128, 2.526, 18.692], [9.758, 9.057, 14.203], [7.333, 7.532, 17.475]]}, "run_times": ["melt and quench of 2 cells with the learned potential PET-MAD, 64 runs (167 atoms): 2,304 to 5,700 s each on 4 vCPUs (AMD EPYC, Intel Xeon).", "r²SCAN relaxation, 128 runs (167 atoms): 124 to 1,288 s each on 16 vCPUs (AMD EPYC, Intel Xeon).", "HSE06 single point, 3 runs (167 atoms): 437 to 602 s each on 16 vCPUs (AMD EPYC)."]}